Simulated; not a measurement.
{"formula": "Ra2ZrSnO6", "space_group": "Fm-3m", "property": "electric field gradients and quadrupole couplings", "method": {"name": "r²SCAN", "program": "dft", "known_error": "In our tests on 74 crystals, 83 quadrupole couplings of various elements lay typically 10% from the measured ones, and within 25% four times in five, though small ones can be far off."}, "notes": ["The gradients are for atoms at rest. Vzz is the tensor's principal value of largest size. A coupling is the size of eQVzz/h, for the isotope's tabulated quadrupole moment Q (Stone, IAEA, INDC(NDS)-0833, 2021).", "Spin–orbit coupling is left out, which can move the gradients at and beside Sn. In our tests it moved some heavy elements' by next to nothing, and Bi's in Bi₂Se₃ by over half.", "The remaining notes are on the crystal's structure and ground state.", "Nearly all the compounds of Ra from which the hull is built are copies of like elements' compounds, so a missing competing phase is likelier than usual.", "The gap in r²SCAN is typically 20 to 30% too narrow, by our tests."], "structure": {"cell": {"a": 8.42}, "sites": [["Ra", "8c", 0.25, 0.25, 0.25], ["Zr", "4a", 0, 0, 0], ["Sn", "4b", 0.5, 0.5, 0.5], ["O", "24e", 0.2512, 0, 0]], "relaxed_in": "r²SCAN", "starting_structure": "a guess, made by putting other elements into another crystal's structure, with its cell estimated from like compounds, by learned potentials and a fit to DFT's volumes"}, "values": {"sites": {"Ra": {"Vzz_1e21_V_per_m2": 0.0}, "Zr": {"Vzz_1e21_V_per_m2": 0.0}, "Sn": {"Vzz_1e21_V_per_m2": 0.0}, "O": {"Vzz_1e21_V_per_m2": 5.82, "asymmetry": 0.0, "Vzz_axis": "along ⟨100⟩ (along its bonds to Sn and Zr)", "isotope": "17O", "quadrupole_coupling_size_MHz": 3.6, "highest_NQR_line_MHz": 1.08}}}, "ground_state": {"method": "r²SCAN", "program": "dft", "energy_above_hull_meV_per_atom": 0, "magnetic_order": "none"}, "notes_on_the_results": {"notes": ["Among the atoms of O, Vzz lies along 3 different directions.", "By Löwdin's projections, O's p orbital along the axis of Vzz holds 1.57 electrons, and the two across it 1.73 each on average. These counts move charge from anions to cations, so they compare only between sites with like neighbours, and to about 0.03 electron. In our tests an imbalance of under 0.2 electron followed the gradient poorly."]}, "run_times": {"this_property": ["r²SCAN single point with electric field gradients (10 atoms, 7×7×7 k-mesh): 9 s on 4 vCPUs (Intel Xeon).", "r²SCAN single point (10 atoms, 7×7×7 k-mesh): 15 s on 4 vCPUs (Intel Xeon).", "Together these used 96 vCPU-seconds."]}}